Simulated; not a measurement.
{"formula": "TiCu3", "space_group": "Pmmn", "property": "surface energy and work function", "of": {"face": "(0 1 0)", "termination": "half a plane of Cu, with TiCu at 1.34 Å beneath it as cut"}, "method": {"name": "r²SCAN on a slab", "program": "dft", "known_error": "In our r²SCAN tests, work functions were 0.2 eV too low on average and up to 0.7 (37 faces of 16 crystals), and five elements' mean surface energies within 21% of measurement; compounds' are untested."}, "notes": ["The surface stress is rough: in our test on one face of a metal, it went from 0.8 to 1.9 N/m with the mesh and the thickness.", "The cut leaves half of one plane on each side, and a face that ends in a whole plane can have very different values.", "The cut breaks 32.0 Cu–Cu (2.51 to 2.73 Å) and 32.0 Ti–Cu (2.56 to 2.69 Å) bonds per nm², for the two new faces together.", "The slab is bare and stoichiometric. A learned potential (PET-OMat) chose its cut and starting positions, from which r²SCAN relaxed it. A reconstruction may have been missed, and no other thickness was tried."], "structure": {"origin_choice": 2, "cell": {"a": 4.273, "b": 5.374, "c": 4.389}, "sites": [["Ti", "2a", 0.25, 0.25, 0.1598], ["Cu", "2b", 0.25, 0.75, 0.182], ["Cu", "4e", 0.25, 0.5035, 0.6667]], "relaxed_in": "r²SCAN", "starting_structure": "a calculated one from the Materials Project", "slab": {"atoms": 48, "thickness_A": 16.1, "surface_cell": {"a": 4.27, "b": 8.78, "gamma": 90.0}}}, "values": {"surface_energy_J_per_m2": 2.08, "work_function_eV": 4.55, "tensile_surface_stress_averaged_over_directions_N_per_m": 0.8, "outer_atoms_move_out_from_slab_middle_A": {"Cu": -0.18}}, "ground_state": {"method": "r²SCAN", "program": "dft", "energy_above_hull_meV_per_atom": 7, "magnetic_order": "none"}, "notes_on_the_results": {"notes": ["Another cut of this face gives 2.1 J/m², as the mean of its two sides."]}, "run_times": {"this_property": ["The learned potential PET-OMat, screening and relaxations of candidate slabs, 4 runs (at most 112 atoms): from 25 s (1 face) to 2.1 min (13 faces) on 16 vCPUs (Intel Xeon), summing to 3.7 min.", "r²SCAN relaxation in a fixed cell, 4 runs (cell with vacuum): from 65 s (24 atoms, 63 k-points, 4 steps) to 4.9 min (48 atoms, 45 k-points, 4 steps) on 16 vCPUs, summing to 14 min.", "r²SCAN single point, 8 runs: from 11 s (8 atoms, 2,145 k-points) to 3.6 min (48 atoms, 91 k-points, cell with vacuum) on 16 vCPUs, summing to 8.9 min.", "Together these used 7.2 vCPU-hours.", "These runs were for 4 cuts of its faces together."]}}